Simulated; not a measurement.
{"formula": "Y2RuZn4", "space_group": "P4/nmm", "property": "plasma frequency and Fermi velocity", "method": {"name": "r²SCAN", "program": "The DFT code and BoltzTraP2 26.3.1", "known_error": "In our tests on 28 metals, its plasma frequencies missed the measured ones by 13% in the median and were mostly too high, most of all in the magnets Fe and FeSn, at 1.7 and 2.6 times the measured."}, "notes": ["BoltzTraP2 interpolated the bands from 216 irreducible k-points. The sums over the Fermi surface are at 300 K, without spin–orbit coupling. The plasma frequency is Drude's, unscreened. All electrons are taken to have one mean free path λ, which isn't calculated. Correlations that make electrons heavier are left out."], "structure": {"origin_choice": 2, "cell": {"a": 6.907, "c": 5.285}, "sites": [["Y", "2a", 0.75, 0.25, 0], ["Y", "2c", 0.25, 0.25, 0.2298], ["Ru", "2b", 0.75, 0.25, 0.5], ["Zn", "8j", 0.0636, 0.0636, 0.7051]], "relaxed_in": "r²SCAN", "starting_structure": "a calculated one, made by putting other elements into a structure from the Materials Project or the Crystallography Open Database and relaxing it with the learned potential PET-OMat"}, "values": {"plasma_frequency_eV": 1.92, "rms_fermi_velocity_1e5_m_per_s": 4.45, "resistivity_times_mean_free_path_1e-16_ohm_m2": 62.2, "lowest_plasma_frequency_eV": 1.91, "highest_plasma_frequency_eV": 1.92, "resistivity_times_mean_free_path_along_best_axis_1e-16_ohm_m2": 59.0, "resistivity_times_mean_free_path_along_worst_axis_1e-16_ohm_m2": 63.9}, "ground_state": {"method": "r²SCAN", "program": "dft", "energy_above_hull_meV_per_atom": 0, "magnetic_order": "none"}, "notes_on_the_results": {"notes": ["The plasma frequency is 1.92 eV in the ab plane and 1.91 along c, with a root mean square of 1.92. On their own k-mesh, these sums have 0.13 states per eV and atom at the Fermi level.", "The resistivity times λ is 63.9 × 10⁻¹⁶ Ω m² in the ab plane and 59.0 along c, with a harmonic mean of 62.2."]}, "run_times": {"this_property": ["r²SCAN single point with band energies (14 atoms, 160 k-points, bands at 42 k-points): 24 s on 4 vCPUs (AMD EPYC).", "r²SCAN single point with band energies, 4 runs (14 atoms, 160 k-points): from 10 s (bands at 90 k-points) to 23 s (bands at 320 k-points) on 16 vCPUs (AMD EPYC), summing to 66 s.", "BoltzTraP2, band interpolation and Boltzmann transport, 3 runs (14 atoms, 6 bands): from 3 s (42 irreducible k-points) to 3 s (216 irreducible k-points) on 4 vCPUs (AMD EPYC), summing to 9 s.", "Together these used 20 vCPU-minutes."]}}